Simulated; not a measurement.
{"formula": "CeCuPH", "space_group": "P-3m1", "property": "magnetic ground state among collinear orders", "method": {"name": "r²SCAN", "program": "dft", "known_error": "On compounds of Ce, Yb and the actinides in our tests, it told rightly whether a magnet has a net moment or is an antiferromagnet in 29 of 41, and gave moments to 30 of 43 that have no magnetic order. Its competing phases and elements may have used any of our builds. Put on one zero, their energies agreed within 0.13 meV per atom in nine of ten, but about one magnetic run in fifty ended in another state."}, "notes": ["The moments are spins alone, and a site's is that within a sphere whose radius is about 0.4 of its atom's shortest bond.", "A label such as Ce1 counts that element's sites, in the structure's order.", "r²SCAN leaves the 4f electron of trivalent Ce at the Fermi level, which can make an insulator a metal. A partly filled 4f shell has several states in r²SCAN, and a calculation can end in one that is up to 0.1 eV per atom above the lowest.", "r²SCAN can give a metal moments that are too large, or that the real one lacks, and can choose the wrong order.", "The moment on Ce is the spin alone, without the orbital moment, which opposes the spin and is usually larger."], "caution": "Some of these results are doubtful; see the notes after them.", "values": {"magnetic_order": "antiferromagnetic", "kind_of_order_is_decided_in_this_method": true, "net_moment_μB_per_formula_unit": 0.0, "site_moments_μB": {"Ce1": [0.91, -0.91], "Ce2": [0.92, -0.92]}, "list_of_orders_from_another_structure_or_filling": [{"order": "the ground state's order (spins opposed in none of the Ce1–Ce1 pairs at 4.02 Å, 2/3 of the Ce2–Ce2 pairs at 4.02 Å and half of the Ce1–Ce2 pairs at 4.35 Å)", "energy_meV_per_magnetic_atom": -157}, {"order": "spins opposed in 2/3 of the Ce1–Ce1 pairs at 4.02 Å, 2/3 of the Ce2–Ce2 pairs at 4.02 Å and half of the Ce1–Ce2 pairs at 4.35 Å", "energy_meV_per_magnetic_atom": -147}, {"order": "spins opposed in 2/3 of the Ce1–Ce1 pairs at 4.02 Å, none of the Ce2–Ce2 pairs at 4.02 Å and half of the Ce1–Ce2 pairs at 4.35 Å", "energy_meV_per_magnetic_atom": -144}, {"order": "parallel spins", "energy_meV_per_magnetic_atom": 0}]}, "structure": {"cell": {"a": 4.021, "c": 8.714}, "sites": [["Ce", "1a", 0, 0, 0], ["Ce", "1b", 0, 0, 0.5], ["Cu", "2d", "1/3", "2/3", 0.2432], ["P", "2d", "1/3", "2/3", 0.7142], ["H", "2d", "1/3", "2/3", 0.0514]], "relaxed_in": "r²SCAN", "starting_structure": "a calculated one, made by putting other elements into a structure from the Materials Project or the Crystallography Open Database and relaxing it with the learned potential PET-OMat"}, "ground_state": {"method": "r²SCAN", "program": "dft", "energy_above_hull_meV_per_atom": 0}, "notes_on_the_results": {"notes": ["By their coarse meshes of k-points, the list's energies can be several meV off.", "The runs in the list of orders had another structure, spin state or filling of the orbitals than the ground state, so their energies don't measure the coupling of its spins.", "Spins are opposed in 2/3 of the Ce2–Ce2 pairs at 4.02 Å and in half of the Ce1–Ce2 pairs at 4.36 Å.", "This is the lowest state found from nine collinear starts. The list's distances and energies, per Ce, are from rougher runs with fewer k-points, on the structure to which parallel spins first relaxed. With the two compared states relaxed and with the full k-points, this state lies 12.2 meV per Ce below parallel spins. The list leaves out further states, from −137 up.", "Parallel spins gain 69 meV per Ce by a distortion that changes the crystal's symmetry, to which an opposed order led, and the comparison allows for that. Much of that gain may come from another filling of the f orbitals, and not from the atoms' moves.", "The list's differences are far larger than the final runs', so its states probably have other fillings of the orbitals, and those differences aren't couplings of the spins."]}}